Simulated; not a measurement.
{"material": "amorphous Zn₄₆In₃₅Ga₁₉ oxide", "nominal_atomic_percent": {"Ga": 8.37, "In": 15.42, "O": 55.95, "Zn": 20.26}, "how_its_cells_were_made": "The learned potential PET-MAD-S 1.6 cooled 6 melts of about 101 atoms (starting temperature 3000 to 3800 K) at 66 to 250 K/ps, with its pressure corrected to DFT's, to 45% of their starting temperature, and then to 300 K in a few ps. VASP, in r²SCAN+rVV10 without spin, then relaxed each glass's atoms and volume at 0 K. Springs kept the hot anions from pairing. So fast a quench leaves more disorder than a real glass has, and the composition may really crystallise or unmix.", "cells": 6, "density": {"method": "The volume that VASP's r²SCAN+rVV10 gave after the learned potential's quench.", "known_error": "It was 4% from the measured density (root mean square) in 45 oxide glasses and dense films.", "g_per_cm3": 6.05}, "thermal_conductivity": {"method": "Calculated by the harmonic theory of Allen and Feldman, in r²SCAN+rVV10 without spin, by our plane-wave PAW DFT code. That relaxed each cell's atoms again at its volume, to 0.003 eV/Å, and found its force constants by perturbation theory, at 500 eV and Γ. They were interpolated to 4×4×4 wavevectors, with the long-ranged forces of the Born charges. A mode's diffusivity sums its couplings to the others by the heat flux, and we gave that sum's delta function a Gaussian's standard deviation of 0.94 to 0.98 meV, which is four spacings of the lower half of the modes. The modes have Bose–Einstein statistics, and the structure is frozen at every temperature. Anharmonicity, the long free paths of sound waves, any electrons' heat and a film's interfaces are left out.", "known_error": "It usually reads low, and it failed its check on films. For about 55 bulk oxide glasses at room temperature, it gave a median 0.8 of the measured value, and 0.65 to 1.1 for eight in ten. About a quarter of those were measured as diffusivities, which we multiplied by our own heat capacities. For 19 oxide and nitride films the median was 0.8 too, but that range was 0.5 to 1.6, and it predicted the changes between one laboratory's films no better than assuming none. In–Zn and In–Ga–Zn oxides read 0.45 to 0.75, and no oxide of Hf or Zr could be checked. Other temperatures are nearly unchecked, and the cold values can be much lower still, as Si₃N₄'s was at 100 K.", "numerical_tests": "In tests on three to fourteen oxide cells each, other k-points, a higher cutoff or HSE06 moved the value at 300 K by under 2%. Twice the atoms moved Al₂O₃'s by 2%, and SiO₂'s by −1 ± 8%. VASP's force constants, with our own sum, agreed within 3% in two cells.", "cautions": ["Some of these results are doubtful; see the notes after them."], "at_300_k_w_per_m_k": 0.769, "its_standard_error_over_the_cells": 0.02, "by_cell_at_300_k_w_per_m_k": {"1": 0.775, "2": 0.847, "3": 0.773, "4": 0.758, "5": 0.74, "6": 0.719}, "thermal_diffusivity_at_300_k_mm2_per_s": 0.294, "by_temperature_w_per_m_k": {"100 K": 0.453, "150 K": 0.582, "200 K": 0.669, "250 K": 0.728, "300 K": 0.769, "400 K": 0.817, "500 K": 0.843, "600 K": 0.859}, "notes_on_the_results": {"cautions": ["In cell 6, some interpolated modes away from Γ are imaginary, and are left out."]}}, "minimum_thermal_conductivity": {"method": "Cahill and Pohl's formula, for comparison, with the speeds of sound from Voigt's averages of VASP's r²SCAN+rVV10 elastic constants. For those a learned potential proposed how the ions follow a strain.", "known_error": "For about 75 oxides and nitrides, the value at 300 K was a median 1.0 times the measured one, and 0.7 to 1.6 for eight in ten. Such cells' Young's moduli average about a fifth under the measured ones, so the speeds are probably a tenth low.", "longitudinal_and_transverse_speeds_km_per_s": [5.01, 2.49], "at_300_k_w_per_m_k": 0.92, "at_high_temperature_w_per_m_k": 1.0}, "thermodynamics": {"method": "Our harmonic sums over the same r²SCAN+rVV10 modes of our DFT code, at constant volume.", "known_error": "They weren't checked against measurements. They leave out anharmonicity, expansion, the glass transition and the configurational entropy.", "heat_capacity_j_per_g_k": {"100 K": 0.2, "150 K": 0.286, "200 K": 0.351, "250 K": 0.398, "300 K": 0.432, "400 K": 0.473, "500 K": 0.496, "600 K": 0.51}, "vibrational_entropy_at_300_k_j_per_k_and_mole_of_atoms": 22.6, "zero_point_energy_mev_per_atom": 60.8}, "vibrations": {"method": "Our sums over the same harmonic r²SCAN+rVV10 modes and Allen–Feldman diffusivities of our DFT code, with the cells pooled. A participation ratio is 1 where all atoms share a mode's energy equally.", "known_error": "They weren't checked against measurements. In four cells of various glasses, VASP's wavenumbers agreed within about 5 cm⁻¹ (root mean square). So small a cell describes the lowest band poorly, and overstates a localised mode's participation ratio.", "columns": ["per cent of the modes", "their mean diffusivity in mm²/s", "per cent of the conductivity at 300 K", "their mean participation ratio at Γ", "per cent of the infrared intensity at Γ, by the Born charges of every cell"], "by_wavenumber_per_cm": {"0 to 50": [2.1, 0.757, 6.8, 0.2, 0.3], "50 to 100": [10.2, 0.434, 18.7, 0.29, 1.5], "100 to 150": [13.1, 0.391, 21.4, 0.34, 2.5], "150 to 200": [9.9, 0.359, 14.4, 0.39, 3.9], "200 to 250": [8.5, 0.261, 8.7, 0.38, 5.0], "250 to 300": [7.0, 0.177, 4.7, 0.32, 6.7], "300 to 350": [6.3, 0.181, 4.0, 0.28, 11.1], "350 to 400": [6.2, 0.208, 4.2, 0.24, 15.4], "400 to 450": [6.0, 0.218, 4.0, 0.24, 15.5], "450 to 500": [6.4, 0.223, 4.1, 0.25, 13.2], "500 to 550": [6.4, 0.218, 3.6, 0.24, 9.3], "550 to 600": [6.0, 0.193, 2.8, 0.2, 6.0], "600 to 650": [5.0, 0.155, 1.7, 0.16, 4.3], "650 to 700": [4.1, 0.094, 0.7, 0.1, 3.2], "700 to 750": [2.3, 0.053, 0.2, 0.05, 1.8], "750 to 800": [0.2, 0.015, 0.0, 0.02, 0.2], "800 to 850": [0.1, 0.003, 0.0, 0.01, 0.1], "850 to 900": [0.1, 0.005, 0.0, 0.01, 0.1]}}, "dielectric_response": {"method": "Perturbation theory in r²SCAN+rVV10 by our DFT code, on a shifted 2×2×2 mesh, with the ions' part from the harmonic modes at Γ. One soft mode can dominate that part in a cell, so these are medians over every cell.", "known_error": "These weren't themselves checked against measurements. In 356 oxide cells both constants were a median 2% above those of a method in VASP, whose static constant erred by about 25% against measured oxides. That one was 1.6 to 1.8 times too high for five of nine films with much La or Zr, and only 0.4 to 0.6 of the four highest measured constants, those of Nb₂O₅, SrTa₂O₆, LaLuO₃ and a bismuth borate.", "electronic_dielectric_constant": 4.27, "static_dielectric_constant": 15.0, "mean_born_charges_e": {"Ga": 2.87, "In": 3.2, "O": -2.08, "Zn": 2.13}}, "notes_on_the_results": {"remarks": ["1 of the 6 melts showed Bragg peaks at first, and ended amorphous only when cooled again, faster."]}, "run_times": ["r²SCAN+rVV10 relaxation, perturbation theory with a field and Allen–Feldman sums in our DFT code, 6 runs (100 to 102 atoms): 561 to 877 s each on 16 vCPUs (AMD EPYC)."]}